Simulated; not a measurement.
{"formula": "MgMnS2", "space_group": "R3m", "property": "electronic permittivity and Born charges", "method": {"name": "HSE06 perturbation theory, with the ions held, on the structure from r²SCAN, in its magnetic order and averaged over that order's domains", "program": "dft", "known_error": "In our tests of HSE06 on 15 magnetic insulators, beside four in which it gave no value or didn't finish, the electronic permittivity was typically 6% from the measured one, and no crystal's mean error was much over 10%, except in two compounds of Eu, whose values were 20 and 51% too high."}, "notes": ["The indices and the reflectance, at normal incidence, hold well below the gap and above the vibrations, and the polarisability is by Clausius and Mossotti's relation. A single permittivity is a mean over directions, and the single index and the reflectance follow from the mean electronic permittivity. The principal indices are listed lowest first, and the birefringence is their spread.", "Tensors have x along a and y in the plane of a and b, and a Born tensor is that of the atom at its site's listed position, with a row for each direction of the field. An element's sites are numbered in the structure's order.", "The structure's stability wasn't tested in HSE06.", "The remaining notes are on the crystal's structure and ground state.", "r²SCAN can choose the wrong magnetic order, or give one to a crystal that really has none."], "caution": "The crystal's structure or ground state is in some doubt; see the notes after the results.", "structure": {"cell": {"a": 3.968, "c": 19.458}, "sites": [["Mg", "3a", 0, 0, 0], ["Mn", "3a", 0, 0, 0.5], ["S", "3a", 0, 0, 0.3757], ["S", "3a", 0, 0, 0.8737]], "relaxed_in": "r²SCAN", "starting_structure": "a calculated one from the Alexandria database"}, "values": {"electronic_permittivity": 4.3, "refractive_index": 2.07, "principal_refractive_indices": [2.058, 2.083, 2.083], "birefringence": 0.025, "reflectance_below_the_gap": 0.122, "electronic_polarisability_Å3_per_formula_unit": 11.1, "electronic_permittivity_tensor": [[4.34, 0, 0], [0, 4.34, 0], [0, 0, 4.23]], "born_charges_e": [{"site": "Mg", "mean": 1.95, "tensor": [[1.89, 0, 0], [0, 1.89, 0], [0, 0, 2.09]]}, {"site": "Mn", "mean": 1.85, "tensor": [[1.92, 0, 0], [0, 1.92, 0], [0, 0, 1.7]]}, {"site": "S1", "mean": -1.88, "tensor": [[-1.8, 0, 0], [0, -1.8, 0], [0, 0, -2.03]]}, {"site": "S2", "mean": -1.92, "tensor": [[-2.01, 0, 0], [0, -2.01, 0], [0, 0, -1.76]]}]}, "ground_state": {"method": "r²SCAN", "program": "dft", "energy_above_hull_meV_per_atom": 27, "magnetic_order": "antiferromagnetic"}, "notes_on_the_results": {"notes": ["The remaining notes are on the crystal's structure and ground state.", "A non-collinear magnetic order, of which none was calculated, is likely to be lower.", "In its magnetic order, a distortion shifts atoms by up to 0.02 Å, which is averaged out in the structure that is given.", "Without a U, the gap in r²SCAN of a compound with moments on an open d shell can be several times too narrow."]}, "run_times": {"this_property": ["HSE06 single point (16 atoms, 16 k-points, spin-polarised): 55 s on 16 vCPUs (Intel Xeon).", "HSE06 DFPT permittivity and Born charges with their ground state (16 atoms, 16 k-points, further k-points of its own for the field's response, spin-polarised): 4.8 min on 32 vCPUs (Intel Xeon).", "Together these used 2.8 vCPU-hours."]}}